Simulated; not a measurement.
{"formula": "ZnVP2O7", "space_group": "P-1", "property": "band gap and magnetic moments under pressure", "method": {"name": "r²SCAN+U (U = 1 eV on V), from cells of slightly less and more volume with the shape and atoms relaxed, at 0 K", "program": "dft", "known_error": "In our tests of r²SCAN on nine mostly stiff crystals without moments, the gap's dE/d ln V was on average 1.0 eV from the measured one and its dE/dP 7 meV per GPa, though a soft crystal's error per GPa can be many times that, and those tests say nothing of a magnet's slopes."}, "notes": ["The remaining notes are on the crystal's structure and ground state.", "In our tests on oxides, the gap in r²SCAN with a U missed measured ones by 0.5 eV on average, and was about as often too wide as too narrow.", "r²SCAN+U can choose the wrong magnetic order, or give one to a crystal that really has none."], "caution": "Some of these results are doubtful; see the notes after them.", "structure": {"cell": {"a": 5.178, "b": 6.561, "c": 7.709, "alpha": 78.57, "beta": 85.08, "gamma": 71.99}, "sites": [["Zn", "2i", 0.1784, 0.3437, 0.3701], ["V", "2i", 0.1622, 0.8409, 0.8529], ["P", "2i", 0.3066, 0.8078, 0.4251], ["P", "2i", 0.2763, 0.3125, 0.8737], ["O", "2i", 0.1403, 0.6495, 0.4329], ["O", "2i", 0.1538, 0.0381, 0.338], ["O", "2i", 0.0881, 0.547, 0.8233], ["O", "2i", 0.1109, 0.1528, 0.9187], ["O", "2i", 0.4832, 0.2887, 0.0041], ["O", "2i", 0.5792, 0.7311, 0.3152], ["O", "2i", 0.419, 0.7953, 0.6068]], "relaxed_in": "r²SCAN+U (U = 1 eV on V)", "starting_structure": "a calculated one from the Materials Project"}, "values": {"gap_slope_with_pressure_meV_per_GPa": -3.8, "gap_slope_with_log_volume_eV": 0.48, "least_direct_gap_slope_with_log_volume_eV": 0.73, "log_moment_slope_with_log_volume": 0.06, "hydrostatic_bulk_modulus_GPa": 125}, "ground_state": {"method": "r²SCAN+U", "program": "dft", "energy_above_hull_meV_per_atom": 21, "band_gap_eV": 1.96, "magnetic_order": "antiferromagnetic"}, "notes_on_the_results": {"notes": ["With 2% less and more volume (steps of 0.02 in ln V), and the shape and atoms relaxed, in the same magnetic order, the pressure changes by +2.65 and −2.36 GPa, which is a bulk modulus of 125 GPa. Each 1% of volume changes a by 0.19%, b by 0.32% and c by 0.52%, and the angles too.", "The r²SCAN+U gap changes by −6 meV when squeezed and by +13 meV when stretched, so dE/d ln V is 0.48 eV and dE/dP is −3.8 meV per GPa. The two sides differ, so that slope is rough.", "The least direct gap changes by −12 meV when squeezed and by +18 meV when stretched, so its dE/d ln V is 0.73 eV and its dE/dP is −5.9 meV per GPa.", "The integral of the spin density's size, which is 0.28 μB per atom, changes by −0.11% when squeezed and by +0.11% when stretched, so d ln m/d ln V is 0.06.", "A slope of under 1 eV in the volume is within the method's error, so even its sign is unsure.", "The remaining notes are on the crystal's structure and ground state.", "The crystal's relaxation moved far from the starting structure.", "Another structure of this formula, one from the Materials Project in space group P2_1/c, lies 8 meV per atom below the crystal."]}, "run_times": {"this_property": ["r²SCAN+U relaxation in a fixed cell, 9 runs (22 atoms, 168 k-points, spin-polarised): from 2.5 min (4 steps) to 4.7 min (6 steps) on 16 vCPUs (Intel Xeon), summing to 35 min.", "r²SCAN+U single point with band energies, 3 runs (22 atoms, 168 k-points, bands at 66 k-points, spin-polarised): 74 to 94 s each on 16 vCPUs (Intel Xeon), summing to 4.1 min.", "Together these used 10 vCPU-hours."]}}